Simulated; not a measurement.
{"formula": "TiTa2NbB4", "space_group": "Pmm2", "property": "optical response and colour of a metal", "method": {"name": "r²SCAN", "program": "dft", "known_error": "In our tests on 21 metals, its reflectance near 633 nm missed the measured one by 4 percentage points in the median, but by 19 to 28 in copper, TiN and AuAl₂, and in an earlier test by 38 in VN."}, "notes": ["The spectrum is that of independent particles, without local fields or spin–orbit coupling. The free electrons' damping isn't calculated, but taken as 0.1 eV. The transitions between bands are smeared by 0.1 eV, and their lifetimes, which would smooth peaks and dips, are left out.", "A reflectance is a flat surface's at normal incidence, and the colour is that of its mirror reflection in daylight. They and ε are means over polarisations. The film is free-standing and has that mean ε, and the sunlight is AM1.5G. The sphere is far smaller than the wavelength, and a value for a range is a mean over photon energy.", "The lowest plasmon is taken as the first energy at which ε₁ rises through zero with an ε₂ under 2, or under 5 if that zero is sharp. The strongest peak of energy loss can lie far higher. Over 8 eV ε₁ often grazes zero, so the plasmon can be many eV wide, and another zero could have counted. Its energy hasn't been tested against measurement."], "values": {"unscreened_plasma_energy_of_free_electrons_eV": 4.01, "least_unscreened_plasma_energy_over_polarisations_eV": 3.34, "polarisation_of_plasmon_and_onset": "along a", "lowest_plasmon_eV": 22.75, "interband_onset_eV": null, "reflectance_percent": {"450 nm": 44, "550 nm": 48, "633 nm": 53, "650 nm": 54}, "permittivity_at_633_nm": {"ε1": 1.5, "ε2": 20}, "interband_ε2": {"0.5 eV": 36, "0.75 eV": 32, "1 eV": 33, "1.25 eV": 30, "1.5 eV": 27, "2 eV": 19, "3 eV": 14, "5 eV": 12}, "colour_CIELAB": {"L*": 75, "a*": 2, "b*": 5, "C*": 5}, "sunlight_absorbed_by_an_opaque_piece_percent": 45, "daylight_through_a_10_nm_film_percent": 26, "width_of_hyperbolic_range_eV": 0.0, "absorption_of_a_small_sphere_in_water_um2_per_um3": {"400 to 700 nm": 13, "700 to 1350 nm": 4.7}, "mean_interband_ε2_from_800_to_2500_nm": 31}, "structure": {"cell": {"a": 3.129, "b": 3.27, "c": 8.671}, "sites": [["Ti", "1a", 0, 0, 0], ["Ta", "1c", 0.5, 0, 0.2878], ["Ta", "1d", 0.5, 0.5, 0.7942], ["Nb", "1b", 0, 0.5, 0.4998], ["B", "1a", 0, 0, 0.7072], ["B", "1b", 0, 0.5, 0.2], ["B", "1c", 0.5, 0, 0.5888], ["B", "1d", 0.5, 0.5, 0.084]], "relaxed_in": "r²SCAN", "starting_structure": "a calculated one, made by putting other elements into a structure from the Materials Project or the Crystallography Open Database and relaxing it with the learned potential PET-OMat"}, "ground_state": {"method": "r²SCAN", "program": "dft", "energy_above_hull_meV_per_atom": 0, "magnetic_order": "none"}, "notes_on_the_results": {"notes": ["The free electrons' plasma energy is 4.01 eV (4.9 along a, 3.7 along b and 3.3 along c). The plasmon is given for light polarised along a, where the crystal conducts best. That polarisation's ε₁ first rises through zero at 2.14 eV, but with an ε₂ of 14 that is too damped to count as a plasmon. The lowest zero that is sharp, or has little loss, is the plasmon at 22.75 eV.", "For light polarised along a, the ε₂ of the transitions between bands is already over 1 at 0.3 eV, the lowest energy that is looked at, so no onset is given. A clear window, in which it stays under 1 just above the plasmon, is looked for only where the plasmon lies under 5 eV.", "At 633 nm, by axis, ε is −2.0 + 15i along a, 4.0 + 21i along b and 2.6 + 23i along c.", "The absorption of a small sphere of it in water has no strong, clear peak between 0.5 and 5 eV, but rises to 40 μm² per μm³ by 5 eV. The sphere's plasmon needs ε₁ near −3.5 and a small ε₂.", "From 0.59 eV to 2.14 eV, ε₁ is negative for one polarisation and positive for another, and that is the widest of several such stretches. But to count as hyperbolic it has to be larger in size than ε₂ in both, and no such range is 0.05 eV wide. Within that stretch it comes nearest at 0.80 eV, where ε is −15 + 33i along a, 6.2 + 35i along b and 15 + 38i along c."]}, "run_times": {"this_property": ["r²SCAN single point with independent-particle optics (8 atoms, 704 k-points, 50 empty bands): 19 min on 4 vCPUs (AMD EPYC)."]}}